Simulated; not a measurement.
{"material": "amorphous Hf₆₈Si₂₁La₁₁ oxide", "family": "amorphous high-κ oxides", "design": {"base": "Hf", "second": "La", "second_percent": 11, "third": "Si", "third_percent": 21, "fourth": null, "fourth_percent": 0, "nitrogen": 0}, "nominal_atomic_percent": {"Hf": 23.09, "La": 3.74, "O": 66.04, "Si": 7.13}, "method": "One cell of this glass, which learned potentials quenched from the melt and DFT then relaxed. One cell's values scatter about the glass's. Springs kept the hot anions from pairing. So fast a quench leaves more disorder than a real glass has, and the composition may really crystallise or unmix. VASP then calculated the cells in r²SCAN+rVV10 at one k-point, without spin. A cell counts as relaxed if no force is over 0.15 eV/Å. A learned potential proposes how the ions follow a strain or a field, and directions in which it slides are pinned. That can leave one cell's modulus a fifth too high. The moduli are Voigt's averages, an upper bound. Neighbours are counted within 1.32 times the cation's usual distance to its three nearest anions, and their means are over the cations. The mean bond length averages each kind of bond's median. The formation energy is from the elements' crystals and molecules, whose runs had their own cutoff and k-meshes, with no correction. The electrons' responses are plain r²SCAN's. The spectrum is of independent electrons on a finer mesh, with the empty bands raised by HSE06's shift. Tauc's line is fitted where α is 30,000 to 200,000 per cm, and no gap is given where it ends well below the cells' lowest transitions. The index is at 633 nm, from ε∞ in a finite field, with that spectrum's dispersion.", "check_against_measurements": {"summary": "Against measurements on dense films and bulk glasses of oxides and oxynitrides, this method's mean error, and its root-mean-square error in a change, were: density 1% low and 5% (45 cases); Young's modulus 18% low and 21% (29 cases); index 1% high and 3% (34 cases); dielectric constant κ 3% low and 37% (76 cases); Tauc gap 13% low and 23% (31 cases, and 1 with no value). Over amorphous materials of all sorts, they were 1% high and 2% for 50 bond lengths, and 1% high and 13% for 53 coordination numbers. No formation energy or thermal conductivity was compared.", "properties": {"density": {"bar": "met", "least_change_taken_as_resolved": "12%"}, "Young's modulus": {"bar": "missed, with an error in a change of 21% (23% among films), against a bar of 11% and 64% for predicting no change", "least_change_taken_as_resolved": "26%"}, "refractive index": {"bar": "missed, with an error in a change of 4.1% among films, against a bar of 3.5% and 19% for predicting no change", "least_change_taken_as_resolved": "7%"}, "dielectric constant κ": {"bar": "missed, with an error in a change of 37% (45% among films), against a bar of 15% and 90% for predicting no change", "least_change_taken_as_resolved": "57%"}, "Tauc gap": {"bar": "missed, with an error in a change of 23%, against a bar of 9% and 39% for predicting no change", "least_change_taken_as_resolved": "26%"}, "mean bond length": {"bar": "missed, with an error in a change of 2.7% among films, against a bar of 2% and 22% for predicting no change", "least_change_taken_as_resolved": "4%"}, "mean coordination number": {"bar": "missed, with an error in a change of 13% (15% among films), against a bar of 10% and 69% for predicting no change", "least_change_taken_as_resolved": "17%"}}}, "atoms_in_the_cell": {"Hf": 23, "La": 4, "O": 66, "Si": 7}, "density_g_per_cm3": 7.601, "youngs_modulus_gpa": 127.708, "mean_coordination": 5.853, "mean_bond_length_angstrom": 2.089, "formation_energy_ev_per_atom": -3.578, "bulk_modulus_gpa": 126.009, "shear_modulus_gpa": 47.971, "failures": [], "structure_from_the_learned_potential": {"cubic_cell_side_angstrom": 10.919, "positions_angstrom": {"Hf": [[0.609, 8.069, 7.731], [3.055, 0.496, 3.808], [8.645, 5.177, 3.713], [7.34, 10.813, 10.624], [2.913, 7.237, 4.809], [7.186, 7.68, 1.752], [1.436, 1.122, 0.979], [5.211, 5.708, 7.627], [8.826, 2.64, 0.813], [9.68, 2.514, 8.654], [3.488, 8.709, 2.068], [9.171, 0.002, 2.571], [1.38, 3.979, 3.431], [10.861, 7.697, 3.222], [7.059, 4.979, 10.397], [5.979, 9.971, 3.893], [9.295, 2.527, 5.467], [5.742, 2.634, 5.222], [10.472, 10.111, 5.439], [7.144, 0.135, 6.824], [5.606, 1.975, 1.578], [1.537, 0.155, 8.911], [5.083, 5.261, 2.471]], "La": [[10.517, 5.653, 0.423], [0.933, 4.824, 6.558], [4.489, 2.259, 8.942], [8.0, 8.034, 8.964]], "O": [[0.125, 2.128, 6.769], [4.128, 6.821, 3.186], [4.082, 1.593, 5.038], [5.65, 0.92, 10.691], [8.568, 1.64, 7.172], [2.498, 1.369, 7.513], [2.692, 1.087, 10.244], [7.057, 8.829, 0.043], [9.5, 4.091, 7.187], [4.53, 7.143, 6.017], [1.298, 3.318, 0.824], [5.391, 3.325, 3.167], [10.566, 9.722, 3.304], [6.834, 0.768, 4.823], [8.71, 9.881, 6.246], [5.84, 1.708, 7.172], [5.385, 4.333, 6.228], [6.622, 7.362, 7.176], [8.478, 1.501, 9.982], [4.396, 7.199, 8.888], [3.033, 4.581, 2.256], [0.027, 7.996, 1.099], [2.926, 5.036, 10.615], [6.502, 8.066, 4.461], [9.218, 4.216, 1.951], [7.753, 3.439, 4.639], [7.708, 9.595, 2.782], [3.846, 9.487, 4.144], [7.247, 10.278, 8.716], [10.342, 1.416, 1.526], [6.861, 5.784, 3.115], [1.892, 7.095, 6.623], [9.643, 0.908, 4.383], [1.916, 8.034, 3.219], [5.722, 9.68, 6.145], [1.974, 1.984, 2.834], [1.789, 6.856, 9.301], [10.344, 8.538, 9.528], [7.636, 5.546, 8.324], [8.961, 7.068, 2.794], [8.595, 5.903, 5.614], [3.246, 8.206, 0.178], [5.466, 8.786, 2.115], [9.284, 10.036, 0.601], [5.836, 6.063, 0.782], [1.466, 0.394, 5.208], [2.14, 5.433, 4.622], [0.192, 1.504, 9.461], [4.071, 2.916, 0.596], [0.408, 10.027, 7.338], [9.978, 6.649, 7.693], [0.367, 5.681, 2.67], [2.517, 10.55, 1.948], [9.093, 3.954, 10.131], [10.873, 8.148, 5.302], [8.292, 6.538, 0.069], [5.536, 4.429, 9.209], [1.947, 3.049, 5.322], [6.88, 3.438, 0.716], [2.387, 9.132, 8.709], [3.156, 4.854, 7.945], [7.615, 1.148, 1.63], [0.784, 4.516, 9.028], [0.853, 10.292, 10.821], [10.462, 3.93, 4.505], [4.954, 0.526, 2.746]], "Si": [[5.892, 8.062, 5.93], [2.811, 3.889, 0.819], [2.205, 5.238, 9.196], [1.611, 1.715, 6.181], [3.129, 7.915, 9.532], [10.591, 9.207, 0.079], [8.813, 5.582, 7.164]]}}, "structure_relaxed_by_dft": {"cubic_cell_side_angstrom": 10.891, "positions_angstrom": {"Hf": [[0.605, 8.06, 7.681], [3.031, 0.487, 3.786], [8.63, 5.161, 3.685], [7.316, 10.781, 10.607], [2.912, 7.242, 4.811], [7.161, 7.673, 1.782], [1.426, 1.124, 0.957], [5.216, 5.69, 7.604], [8.802, 2.629, 0.806], [9.676, 2.509, 8.642], [3.464, 8.673, 2.056], [9.146, 0.015, 2.581], [1.364, 3.973, 3.427], [10.832, 7.677, 3.229], [7.034, 4.971, 10.382], [5.957, 9.954, 3.883], [9.265, 2.537, 5.468], [5.723, 2.626, 5.188], [10.445, 10.105, 5.435], [7.125, 0.137, 6.812], [5.592, 1.968, 1.576], [1.54, 0.154, 8.886], [5.058, 5.245, 2.442]], "La": [[10.498, 5.651, 0.395], [0.926, 4.818, 6.536], [4.474, 2.259, 8.914], [7.989, 8.024, 8.955]], "O": [[0.14, 2.143, 6.764], [4.121, 6.796, 3.185], [4.057, 1.578, 5.026], [5.638, 0.933, 10.661], [8.561, 1.621, 7.164], [2.509, 1.364, 7.492], [2.713, 1.078, 10.215], [7.028, 8.805, 0.052], [9.453, 4.074, 7.169], [4.549, 7.098, 5.983], [1.283, 3.314, 0.804], [5.36, 3.309, 3.161], [10.528, 9.692, 3.315], [6.829, 0.773, 4.802], [8.684, 9.837, 6.231], [5.835, 1.703, 7.141], [5.363, 4.321, 6.195], [6.642, 7.335, 7.139], [8.475, 1.484, 9.96], [4.387, 7.176, 8.844], [3.004, 4.587, 2.259], [0.034, 7.975, 1.116], [2.908, 5.043, 10.594], [6.51, 8.027, 4.411], [9.208, 4.203, 1.937], [7.726, 3.43, 4.612], [7.677, 9.583, 2.766], [3.814, 9.446, 4.141], [7.223, 10.245, 8.696], [10.31, 1.405, 1.535], [6.846, 5.756, 3.065], [1.919, 7.063, 6.627], [9.62, 0.914, 4.388], [1.906, 7.999, 3.205], [5.725, 9.636, 6.106], [1.969, 1.985, 2.817], [1.773, 6.829, 9.261], [10.327, 8.492, 9.504], [7.608, 5.537, 8.312], [8.93, 7.069, 2.814], [8.581, 5.89, 5.588], [3.215, 8.166, 0.17], [5.438, 8.77, 2.113], [9.26, 9.999, 0.61], [5.788, 6.053, 0.755], [1.454, 0.396, 5.195], [2.112, 5.441, 4.606], [0.218, 1.519, 9.484], [4.064, 2.929, 0.612], [0.393, 10.037, 7.341], [9.958, 6.626, 7.675], [0.332, 5.669, 2.672], [2.505, 10.518, 1.932], [9.063, 3.943, 10.102], [0.005, 8.141, 5.336], [8.273, 6.522, 0.087], [5.527, 4.398, 9.183], [1.948, 3.053, 5.293], [6.861, 3.434, 0.735], [2.386, 9.112, 8.671], [3.153, 4.81, 7.928], [7.588, 1.145, 1.635], [0.766, 4.49, 9.012], [0.853, 10.263, 10.784], [10.426, 3.928, 4.502], [4.932, 0.518, 2.742]], "Si": [[5.91, 8.016, 5.887], [2.794, 3.891, 0.82], [2.193, 5.213, 9.166], [1.625, 1.72, 6.163], [3.113, 7.885, 9.494], [10.567, 9.175, 0.082], [8.783, 5.574, 7.145]]}}, "run_times": ["melt and quench on the learned potential PET-MAD-S 1.6 (with VASP's single points, to correct its pressure), 6 runs (98 to 100 atoms): 6,619 to 13,058 s each on 4 vCPUs (AMD EPYC, Intel Xeon).", "r²SCAN+rVV10 relaxation in VASP, 6 runs (98 to 100 atoms): 331 to 676 s each on 16 vCPUs (AMD EPYC, Intel Xeon).", "r²SCAN response to a field in VASP, 4 runs (100 atoms): 1,197 to 2,962 s each on 16 vCPUs (AMD EPYC, Intel Xeon).", "r²SCAN+rVV10 force constants in VASP, 4 runs (100 atoms): 694 to 1,089 s each on 16 vCPUs (AMD EPYC, Intel Xeon).", "r²SCAN+rVV10 elastic constants in VASP, 6 runs (98 to 100 atoms): 1,157 to 2,017 s each on 16 vCPUs (AMD EPYC, Intel Xeon).", "HSE06 levels in VASP, 4 runs (100 atoms): 239 to 379 s each on 16 vCPUs (AMD EPYC).", "r²SCAN optical spectrum in VASP, 4 runs (100 atoms): 1,024 to 1,120 s each on 16 vCPUs (AMD EPYC)."]}